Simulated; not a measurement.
{"formula": "Cs2NaCoO4", "space_group": "P2_1/m", "property": "band gap", "method": {"name": "HSE06, without phonons or spin–orbit coupling, but for the values that name the coupling", "program": "dft", "known_error": "In our tests on eight compounds of Cr, Fe, Co or Ni without moments, HSE06's gap was always wider than the measured one, by 0.5 to 2.3 eV, about as much as it lay above plain r²SCAN's."}, "notes": ["If this gap lies between the filled and the empty d levels of Co, HSE06 may overstate it, since in pyrite it sets such levels over 1 eV farther apart than GW does (Zhang and Jiang, 2021, Front. Chem. 9, 747972).", "Coordinates of k are in the reciprocal axes of the conventional cell."], "values": {"band_gap_eV": 2.92, "gap_type": "direct", "valence_top_at": "zone-boundary point k = (0.5, 0, 0)", "conduction_bottom_at": "zone-boundary point k = (0.5, 0, 0)", "least_direct_gap_eV": 2.92, "band_gap_with_spin_orbit_eV": 2.92}, "structure": {"cell": {"a": 6.026, "b": 6.115, "c": 8.188, "beta": 92.47}, "sites": [["Cs", "2e", 0.1473, 0.25, 0.1814], ["Cs", "2e", 0.699, 0.25, 0.4935], ["Na", "2e", 0.629, 0.25, 0.9719], ["Co", "2e", 0.2091, 0.25, 0.7584], ["O", "2e", 0.1995, 0.25, 0.5535], ["O", "2e", 0.9492, 0.25, 0.8279], ["O", "4f", 0.3498, 0.0288, 0.8329]], "relaxed_in": "r²SCAN+U (U = 2.3 eV on Co)", "starting_structure": "a guess, made by putting other elements into another crystal's structure, and relaxing or resizing it with learned potentials"}, "ground_state": {"method": "r²SCAN+U", "program": "dft", "energy_above_hull_meV_per_atom": 45, "band_gap_eV": 1.55, "magnetic_order": "none"}, "notes_on_the_results": {"notes": ["The conduction bands are as low at a point near k = (0.42, 0, 0.32), to within 0.01 eV.", "Spin–orbit coupling doesn't change the gap in r²SCAN on this structure, and so is taken not to change HSE06's."]}, "run_times": {"this_property": ["HSE06 single point with band energies (16 atoms, 36 k-points, bands at 9 k-points): 16 s on 16 vCPUs (AMD EPYC).", "r²SCAN single point (16 atoms, 36 k-points): 5 s on 4 vCPUs (AMD EPYC).", "r²SCAN single point (16 atoms, 120 k-points): 6 s on 16 vCPUs (AMD EPYC).", "r²SCAN single point with band energies (16 atoms, 36 k-points, bands at 97 k-points): 16 s on 16 vCPUs (Intel Xeon).", "r²SCAN single point with band energies, 2 runs (16 atoms, 36 k-points): 10 s (bands at 10 k-points) and 19 s (bands at 31 k-points) on 4 vCPUs (Intel Xeon).", "r²SCAN+SOC single point with band energies (16 atoms, 36 k-points, with a search for the band edges over many further k-points): 10 s on 16 vCPUs (AMD EPYC).", "Together these used 15 vCPU-minutes.", "Of these, the runs added for a hybrid functional (methods run: HSE06) used 4.3 vCPU-minutes.", "Of these, the runs added for a study of the band edges with spin–orbit coupling (methods run: r²SCAN, r²SCAN+SOC) used 11 vCPU-minutes.", "A calculation may also rest on runs that weren't added for it."]}}